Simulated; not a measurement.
{"formula": "Sr2Bi2O5", "space_group": "P2_1/c", "property": "effective masses", "method": {"name": "r²SCAN without spin–orbit coupling or phonons, as the bare bands' conductivity masses, averaged over each edge's carriers at 300 K", "program": "The DFT code and BoltzTraP2 26.3.1", "known_error": "Without spin–orbit coupling, masses in compounds of Tl, Pb, Bi, Po or At can be far off, and in our tests on two lead chalcogenides were about four times the measured ones or more."}, "notes": ["A carrier's mass is the harmonic mean over directions.", "The distance to the next band is the least at one k-point, among the states within 0.1 eV of the edge.", "Spin–orbit coupling on its heavy atoms can change the masses markedly.", "Coordinates of k are in the reciprocal axes of the conventional cell.", "The remaining notes are on the crystal's structure and ground state.", "With spin–orbit coupling a gap in r²SCAN is usually too narrow, so it needn't be nearer the real one than the gap without."], "caution": "The crystal's structure or ground state is in some doubt; see the notes after the results.", "values": {"electron_mass_mₑ": 0.96, "electron_masses_by_direction_mₑ": {"along c": 0.52, "along b": 1.5, "normal to the bc plane": 2.0}, "electron_density_of_states_mass_mₑ": 1.1, "effective_density_of_conduction_states_at_300_K_per_cm3": 2.9e+19, "conduction_bottom_at": "zone-boundary point k = (0.5, 0, 0)", "distance_to_the_next_conduction_band_eV": 0.81, "hole_mass_mₑ": 1.3, "hole_masses_by_direction_mₑ": {"along b": 1.1, "at 7° from c": 1.1, "at 7° from the normal to the bc plane": 1.8}, "hole_density_of_states_mass_mₑ": 1.3, "effective_density_of_valence_states_at_300_K_per_cm3": 3.6e+19, "valence_top_at": "Γ", "distance_to_the_next_valence_band_eV": 0.01}, "structure": {"cell": {"a": 7.175, "b": 7.034, "c": 6.306, "beta": 103.94}, "sites": [["Sr", "4e", 0.3773, 0.0754, 0.2117], ["Bi", "4e", 0.1217, 0.6197, 0.2318], ["O", "2a", 0, 0, 0], ["O", "4e", 0.3064, 0.7007, 0.9542], ["O", "4e", 0.3214, 0.097, 0.7995]], "relaxed_in": "r²SCAN", "starting_structure": "a guess, made by putting other elements into another crystal's structure, and relaxing or resizing it with learned potentials"}, "ground_state": {"method": "r²SCAN", "program": "dft", "energy_above_hull_meV_per_atom": 16, "magnetic_order": "none"}, "notes_on_the_results": {"notes": ["The remaining notes are on the crystal's structure and ground state.", "The crystal lies 16 meV per atom above another structure of this formula, one from the Materials Project in space group Pnma.", "Without spin–orbit coupling, a wide gap in r²SCAN of an oxide of Bi is typically within about 10% of the measured edge of absorption."]}, "run_times": {"this_property": ["r²SCAN single point with band energies, 5 runs (18 atoms, 36 k-points): from 10 s (bands at 53 k-points) to 22 s (bands at 320 k-points) on 16 vCPUs (AMD EPYC), summing to 90 s.", "BoltzTraP2, band interpolation and Boltzmann transport (18 atoms, 4 bands, 522 irreducible k-points): 3 s on 4 vCPUs (AMD EPYC).", "Together these used 24 vCPU-minutes."]}}